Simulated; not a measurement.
{"step": "BCl* → B* + Cl*", "face": "W(110)", "about": "Part of a network of reactions for the thermal atomic layer deposition of W on itself. The slab was cut from the crystal at rev-vdW-DF2's lattice (a = 3.172 Å), and is 6.7 Å thick, with its lowest 50% of atoms held. In rev-vdW-DF2's tests of this slab with Cl, CO and an adatom, a finer k-mesh than the energies' moved an energy of adsorption by up to 0.04 eV (2.1%), a wider cell (where the site was the same) by 0.010 eV (0.5%), and more held layers by 0.02 eV (0.8%), where the percentages are of those energies' mean size.", "method": "Plane-wave PAW DFT in our DFT code. rev-vdW-DF2 made the structures and vibrations, from starts that learned potentials proposed, and r²SCAN+rVV10, optB88-vdW and RPBE are single points on those structures. optB88-vdW is close kin to rev-vdW-DF2, so their agreement shows little, and RPBE has no dispersion, so it binds large fragments too weakly. A star marks what is adsorbed. Each fragment is alone in its cell on a clean face, where a film that grows is crowded and rough. Energies are electronic, with no zero-point energy unless they say so. The slab is W64, with its lowest 32 atoms held, in a cell of 1.14 nm² by 22.5 Å, with a dipole correction. Its k-mesh is 3×3 for structures and 3×3 for energies, which are extrapolated from a Gaussian smearing of 0.2 eV. Each energy had a search for lower electronic states. rev-vdW-DF2's also tested for a magnet, and the other methods have spin only where it found one. Wavenumbers are with the slab held still, so by the reduced mass the stretch of a bond to one of its atoms is too low, by up to about half where that atom is much the lighter. Reactants and products are each at their lowest found, and apart, from runs that aren't among those timed here. Atoms count as bonded within 1.22 times the sum of their covalent radii plus 0.1 Å, and hollows of different stacking aren't told apart.", "search": "The learned potential PET-MAD began 18 scans and 40 guesses with the bonds half made, and refined the lowest, which it also tried at 24 other places. Another learned potential climbed from 32 copies of the lowest tops. DFT tried 2 of the lowest paths, and a lower one may exist. Moves between sites and conformers are taken to be faster than the step. One calculator jumped between all these structures, which is the likely cause of any warning on its trajectory's energy.", "known_errors": ["Against 15 barriers of small molecules on Ru, Rh, Ir and NiAl, derived from measurements (three are those of functionals that match molecular beams, one of them RPBE), the mean absolute error was 0.41 eV (46% of the mean size) in rev-vdW-DF2, 0.50 (55%) in r²SCAN+rVV10, 0.35 (39%) in optB88-vdW and 0.16 (18%) in RPBE. On average rev-vdW-DF2 put the 7 from the gas 0.56 eV (77%) too low, the 5 splittings on the surface 0.29 eV (31%) too low and the 3 recombinations 0.28 eV (22%) too high. In rev-vdW-DF2, 29 differences between them of over 0.2 eV (0.87 on average) were 58% off, and 86% had the right sign. So rev-vdW-DF2 missed our pass mark (0.2 eV and 25%, with differences under 50% off and 85% right in sign). RPBE met it. Trends between faces are barely tested. No measured case had a halogen, a precursor or a large ligand, or was on Mo or a silicide.", "A random 162 steps were searched again on PET-MAD alone, about three times as hard and from another seed. In rev-vdW-DF2 its top was over 0.1 eV lower (about 14% of a typical barrier) in 24, and that much higher in 11. Only 10 of the lower ones were converged saddles that lead to the products, and those were at most 0.5 eV lower.", "As a test of the program alone, VASP made r²SCAN+rVV10 single points on the same structures for 1099 steps of smaller fragments without spin. Its barriers differed from our DFT code's by a mean 0.004 eV (0.6% of their mean size), and by at most 0.03."], "outcome": "The top is a saddle that was converged on DFT's forces, with a negative curvature along its mode. DFT relaxations from its two sides gave the structures before and after it. Those could stop at 0.05 eV/Å, so either may be a shelf and no true minimum.", "top_above_the_reactants_eV": {"rev-vdW-DF2": 0.54, "r²SCAN+rVV10": 0.54, "optB88-vdW": 0.54, "RPBE": 0.7, "range": "0.16 eV, 28% of their mean size (0.00 eV without RPBE)"}, "reaction_energy_eV": {"rev-vdW-DF2": -0.56, "r²SCAN+rVV10": -0.76, "optB88-vdW": -0.51, "RPBE": -0.29, "range": "0.47 eV, 89% of their mean size (0.25 eV without RPBE)", "signs": "agree"}, "rates": {"about": "By transition-state theory, at kT/h over the highest in free energy of the top and the two sides, with no tunnelling, diffusion or count of equivalent paths. Where two fragments meet, a constant is per site, and is to be multiplied by both coverages. The adsorbate's atoms vibrate harmonically on a rigid slab, with imaginary modes and those under 50 cm⁻¹ raised to that, which understates the entropy of what is loosely bound.", "°C": [200, 300, 400], "forward": {"rev-vdW-DF2_zero_point_change_to_the_top_eV": -0.01, "rev-vdW-DF2_prefactor_over_the_top_at_300_°C_per_s": "1.2e+12", "log10_rate_constant_per_s": {"rev-vdW-DF2": [6.5, 7.4, 8.1], "r²SCAN+rVV10": [6.4, 7.4, 8.1], "optB88-vdW": [6.4, 7.4, 8.1], "RPBE": [4.8, 6.0, 7.0], "range": [1.7, 1.4, 1.1], "range_without_RPBE": [0.1, 0.0, 0.0]}}, "backward": {"rev-vdW-DF2_zero_point_change_to_the_top_eV": -0.02, "rev-vdW-DF2_prefactor_over_the_top_at_300_°C_per_s": "7.6e+12", "log10_rate_constant_per_s": {"rev-vdW-DF2": [1.4, 3.4, 4.8], "r²SCAN+rVV10": [-0.9, 1.6, 3.3], "optB88-vdW": [1.8, 3.8, 5.2], "RPBE": [2.5, 4.4, 5.6], "range": [3.4, 2.8, 2.3], "range_without_RPBE": [2.7, 2.2, 1.9]}}}, "in_rev-vdW-DF2": {"apart": {"BCl*": "B to 4 W", "B*": "B to 4 W", "Cl*": "Cl to 3 W"}, "along_the_path": {"before": {"eV_against_the_top_on_the_structures_mesh": -0.55, "parting_B1–Cl2_Å": 1.77, "bonded": "B to 4 W"}, "top": {"eV_against_the_top_on_the_structures_mesh": 0.0, "parting_B1–Cl2_Å": 2.44, "bonded": "B to 4 W; Cl to 1 W"}, "after": {"eV_against_the_top_on_the_structures_mesh": -1.09, "parting_B1–Cl2_Å": 3.91, "bonded": "B to 4 W; Cl to 3 W"}}, "at_the_top": {"bonds_to_the_slab_Å": {"B1–W(s)": [2.12, 2.12, 2.43, 2.45], "Cl2–W(s)": [2.44]}, "bader_charge_e": -1.06, "bader_charges_e": {"B1": -0.56, "Cl2": -0.5}, "work_function_eV": {"clean": 5.02, "with_it": 5.26}, "d_band_centre_of_the_bonded_atoms_when_clean_eV": 0.0, "largest_move_of_a_slab_atom_Å": 0.17, "wavenumbers_cm-1": "170i 70 220 264 503 586", "structure_Å": "B1 0.00 0.00 1.22; Cl2 -1.64 1.16 2.60; W(s) -0.98 -1.41 -0.03; W(s) -1.79 1.26 0.17; W(s) 1.78 -1.26 0.10; W(s) 1.00 1.40 -0.03"}}, "run_times": ["a search for a fragment's poses with the learned potential PET-MAD (66 atoms): 130 s on 16 vCPUs (Intel Xeon).", "a search for a step's saddles with the learned potential PET-MAD (66 atoms): 218 s on 16 vCPUs (AMD EPYC).", "rev-vdW-DF2 search for a saddle and its ends in our DFT code, with the learned potential PET-MAD choosing the steps (66 atoms): 1,253 s on 16 vCPUs (AMD EPYC).", "rev-vdW-DF2 relaxation of a slab in our DFT code (64 atoms): 78 s on 16 vCPUs (Intel Xeon).", "rev-vdW-DF2 single point on a slab in our DFT code, with a search for lower electronic states, 3 runs (64 to 66 atoms): 35 to 577 s each on 16 vCPUs (AMD EPYC, Intel Xeon).", "r²SCAN+rVV10 single point on a slab in our DFT code, with a search for lower electronic states, 2 runs (64 to 66 atoms): 189 to 196 s each on 16 vCPUs (Intel Xeon).", "optB88-vdW single point on a slab in our DFT code, with a search for lower electronic states, 2 runs (64 to 66 atoms): 75 to 141 s each on 16 vCPUs (AMD EPYC, Intel Xeon).", "RPBE single point on a slab in our DFT code, with a search for lower electronic states, 2 runs (64 to 66 atoms): 36 to 63 s each on 16 vCPUs (AMD EPYC, Intel Xeon).", "searches for saddles and their ends with a learned potential, and not DFT (66 atoms): 7 s on one shared H100.", "rev-vdW-DF2 force constants of an adsorbate by finite differences in our DFT code (66 atoms): 367 s on 16 vCPUs (AMD EPYC)."]}